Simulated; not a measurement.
{"formula": "La3PdPt2In3", "space_group": "P-62m", "property": "relaxed structure and formation energy", "method": {"name": "r²SCAN", "program": "our DFT code", "known_error": "On alloys and other crystals with few anions or none in our tests, it missed measured formation enthalpies by 0.05 eV per atom and volumes by 1.5% on average. Its competing phases and elements may have used any of our builds. Put on one zero, their energies agreed within 0.13 meV per atom in nine of ten, but about one magnetic run in fifty ended in another state."}, "notes": ["A learned potential took the relaxation's first steps, and DFT finished it. No distortion of lower symmetry was looked for, except any that an order of spins or orbitals brings, so the crystal may be unstable against one.", "The values with spin–orbit coupling rest on a further run, with no atom moved. All the others leave it out. In our tests on six compounds, our DFT code and VASP differed by 0.01 eV per atom on average in the coupling's effect on the formation energy.", "The hull is built from a list of measured and predicted phases of these elements, in the same method. Most of those were relaxed by a learned potential and then loosely by DFT, which in a few left the potential's cell as it was.", "In our tests the cohesive energies of 22 transition metals missed by 0.4 eV per atom on average, and a compound carries its elements' errors in proportion.", "The states at the Fermi level are averaged over about 0.1 eV.", "The formation energy is relative to double hcp La, fcc Pd (ferromagnetic in r²SCAN, unlike the real metal; the moments lower that metal by about 10 meV per Pd atom), fcc Pt and tetragonal In.", "Our list of phases has no other structure of this formula, so none was compared."], "structure": {"cell": {"a": 7.799, "c": 4.11}, "sites": [["La", "3f", 0.4173, 0, 0], ["Pd", "1a", 0, 0, 0], ["Pt", "2d", "1/3", "2/3", 0.5], ["In", "3g", 0.7551, 0, 0.5]], "relaxed_in": "r²SCAN", "before_relaxation": {"source": "a calculated one from the Open Quantum Materials Database", "space_group": "P-62m", "cell": {"a": 7.824, "c": 4.13}, "sites": [["La", "3f", 0.416, 0, 0], ["Pd", "1a", 0, 0, 0], ["Pt", "2d", "1/3", "2/3", 0.5], ["In", "3g", 0.7531, 0, 0.5]]}}, "values": {"formation_energy_eV_per_atom": -1.048, "energy_above_hull_meV_per_atom": 0, "cohesive_energy_eV_per_atom": 4.88, "band_gap_eV": 0.0, "states_at_fermi_level_per_eV_per_atom": 0.82, "unenhanced_sommerfeld_coefficient_mJ_per_K2_per_mol_of_atoms": 1.94, "density_g_per_cm3": 9.65, "volume_Å3_per_atom": 24.06, "magnetic_order": "none", "formation_energy_with_spin_orbit_eV_per_atom": -1.036, "band_gap_with_spin_orbit_eV": 0.0, "states_at_fermi_level_with_spin_orbit_per_eV_per_atom": 0.78, "dimensions_of_bonding": 3, "is_polar": false, "nearest_neighbours_Å": {"Pd–In": 2.81, "Pt–In": 3.0, "La–Pt": 3.12}, "neighbours": {"La": "4 Pt at 3.12 Å, 1 Pd at 3.25 Å and 6 In (2 at 3.34 and 4 at 3.50 Å)", "Pd": "6 In at 2.81 Å and 3 La at 3.25 Å", "Pt": "3 In at 3.00 Å and 6 La at 3.12 Å", "In": "2 Pd at 2.81 Å, 2 Pt at 3.00 Å, 2 In at 3.31 Å and 6 La (2 at 3.34 and 4 at 3.50 Å)"}, "lowest_mixture_of_other_formulas": [{"formula": "LaPtIn", "space_group": "P-62m", "share_of_atoms": 0.667, "formation_energy_eV_per_atom": -1.104, "structure_is_from": "the Materials Project"}, {"formula": "LaPdIn", "space_group": "P-62m", "share_of_atoms": 0.333, "formation_energy_eV_per_atom": -0.886, "structure_is_from": "OQMD"}], "energy_above_that_mixture_meV_per_atom": -16}, "notes_on_the_results": {"notes": ["The relaxed crystal is itself among the listed phases, one from OQMD.", "No lower state came from starting with parallel or opposed spins."]}, "run_times": {"relaxation_and_ground_state": ["The learned potential PET-MAD, first guess at the structure, which DFT may not use (9 atoms): 11 s on 4 vCPUs (AMD EPYC).", "Our DFT code, r²SCAN single point, 10 runs (9 atoms): from 16 s (250 k-points, light settings) to 48 s (225 k-points, spin-polarised, light settings) on 4 vCPUs (AMD EPYC), summing to 4.4 min.", "Our DFT code, r²SCAN single point, 4 runs (18 atoms, spin-polarised, light settings): from 20 s (5×5×5 k-mesh) to 52 s (162 k-points) on 16 vCPUs (AMD EPYC), summing to 2.4 min.", "Our DFT code, r²SCAN relaxation (9 atoms, 225 k-points, 6 steps): 37 s on 4 vCPUs (AMD EPYC).", "Our DFT code, r²SCAN relaxation (9 atoms, 588 k-points, 5 steps): 27 s on 16 vCPUs (AMD EPYC).", "Our DFT code, r²SCAN single point with band energies (9 atoms, 250 k-points, bands at 120 k-points): 16 s on 16 vCPUs (AMD EPYC).", "Our DFT code, r²SCAN single point with density of states (9 atoms, 112 k-points, 896-point k-mesh for the density of states): 28 s on 4 vCPUs (AMD EPYC).", "Our DFT code, r²SCAN+SOC single point with density of states (9 atoms, 112 k-points, 896-point k-mesh for the density of states): 53 s on 16 vCPUs (AMD EPYC).", "Together these used 86 vCPU-minutes."]}}